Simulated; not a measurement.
{"formula": "C24H26N4O14Zn", "space_group": "P-1", "property": "spin–orbit splittings at the band edges", "method": {"name": "r²SCAN with spin–orbit coupling", "program": "dft", "known_error": "In our tests on 11 semiconductors with no atom heavier than tellurium, r²SCAN's split-off energies were typically 5% under the measured ones (in Carrier and Wei, arXiv:cond-mat/0403409), while its gaps are usually too narrow, and its spin splittings have had only one test against measurement (Sakano et al., arXiv:1205.3005)."}, "notes": ["The bands, and so the gap, were made self-consistent with spin–orbit coupling, with no atom moved.", "The crystal has an inversion, which with time reversal keeps every level twofold, so no band's spins are split.", "Coordinates of k are in the reciprocal axes of the conventional cell."], "caution": "The crystal's structure or ground state is in some doubt; see the notes after the results.", "structure": {"cell": {"a": 6.929, "b": 6.658, "c": 15.133, "alpha": 98.99, "beta": 91.06, "gamma": 113.67}, "sites": [["N", "2i", 0.1062, 0.2859, 0.8546], ["N", "2i", 0.488, 0.7603, 0.5202], ["H", "2i", 0.0866, 0.7036, 0.5102], ["H", "2i", 0.1363, 0.3154, 0.361], ["H", "2i", 0.1724, 0.8064, 0.3411], ["H", "2i", 0.2045, 0.7708, 0.1742], ["H", "2i", 0.179, 0.2371, 0.6026], ["H", "2i", 0.2491, 0.5567, 0.0011], ["H", "2i", 0.3052, 0.8093, 0.036], ["H", "2i", 0.3003, 0.2071, 0.1155], ["H", "2i", 0.4006, 0.8351, 0.8222], ["H", "2i", 0.4277, 0.1938, 0.0272], ["H", "2i", 0.4207, 0.3458, 0.8786], ["H", "2i", 0.3841, 0.1825, 0.3063], ["H", "2i", 0.4828, 0.3296, 0.7154], ["Zn", "1a", 0, 0, 0], ["C", "2i", 0.013, 0.2359, 0.185], ["C", "2i", 0.0371, 0.7739, 0.2953], ["C", "2i", 0.0291, 0.7181, 0.6502], ["C", "2i", 0.0602, 0.7558, 0.2044], ["C", "2i", 0.1194, 0.7583, 0.7378], ["C", "2i", 0.1512, 0.7262, 0.5785], ["C", "2i", 0.1575, 0.2523, 0.6736], ["C", "2i", 0.2986, 0.3166, 0.8264], ["C", "2i", 0.3324, 0.8013, 0.7536], ["C", "2i", 0.3267, 0.3014, 0.736], ["C", "2i", 0.3615, 0.7621, 0.5958], ["C", "2i", 0.4541, 0.7972, 0.6823], ["O", "2i", 0.0883, 0.8478, 0.8918], ["O", "2i", 0.0793, 0.2964, 0.9412], ["O", "2i", 0.2093, 0.308, 0.2022], ["O", "2i", 0.3078, 0.1077, 0.0602], ["O", "2i", 0.3638, 0.6978, 0.0304], ["O", "2i", 0.3338, 0.2321, 0.4652], ["O", "2i", 0.4114, 0.7507, 0.4449]], "relaxed_in": "r²SCAN+rVV10", "starting_structure": "a measured one from the Crystallography Open Database"}, "values": {"r²SCAN_gap_without_the_coupling_eV": 1.97, "r²SCAN_gap_with_the_coupling_eV": 1.97, "valence_top_at": "zone-boundary point k = (0.5, −0.5, 0)", "conduction_bottom_at": "near k = (0.23, 0.22, 0.14)", "valence_spin_splitting_meV": 0, "valence_spin_splitting_coefficient_α_eV_Å": 0, "conduction_spin_splitting_meV": 0, "conduction_spin_splitting_coefficient_α_eV_Å": 0}, "ground_state": {"method": "r²SCAN+rVV10", "program": "dft", "energy_above_hull_meV_per_atom": 317, "magnetic_order": "none"}, "notes_on_the_results": {"notes": ["Without the coupling, neither edge is a threefold level that lies clear of the other bands, so no split-off energy is given.", "The remaining notes are on the crystal's structure and ground state.", "Its volume ends 8% smaller and its cell's b ends 8% shorter than in the measured structure from which it began. The calculation leaves out thermal and zero-point expansion.", "In our tests on crystals of molecules, so narrow a gap in r²SCAN+rVV10 was typically 25 to 40% narrower than HSE06's, which may itself be too narrow."]}, "run_times": {"this_property": ["r²SCAN single point, 2 runs (69 atoms): 18 s (60 k-points) and 29 s (18 k-points) on 16 vCPUs.", "r²SCAN single point with band energies, 2 runs (69 atoms, 18 k-points): 24 s (bands at 22 k-points) and 40 s (bands at 54 k-points) on 16 vCPUs (Intel Xeon).", "r²SCAN+SOC single point with band energies (69 atoms, 18 k-points, with a search for the band edges over many further k-points): 77 s on 16 vCPUs (Intel Xeon).", "Together these used 50 vCPU-minutes."]}}